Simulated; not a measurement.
{"formula": "Ni3Sn(PO4)4", "space_group": "Pm", "property": "relaxed structure and formation energy", "method": {"name": "r²SCAN+U (U = 2.4 eV on Ni)", "program": "dft", "known_error": "On oxides and halides with a U in our tests, it missed measured formation enthalpies by 0.03 eV per atom and volumes by 1% on average. Its competing phases and elements may have used any of our builds. Put on one zero, their energies agreed within 0.13 meV per atom in nine of ten, but about one magnetic run in fifty ended in another state."}, "notes": ["A learned potential took the relaxation's first steps, and DFT finished it. No distortion of lower symmetry was looked for, except any that an order of spins or orbitals brings, so the crystal may be unstable against one.", "The values with spin–orbit coupling rest on a further run, with no atom moved and the spins started along c. All the others leave it out.", "The hull is built from a list of measured and predicted phases of these elements, in the same method. Most of those were relaxed by a learned potential and then loosely by DFT, which in a few left the potential's cell as it was.", "The energies of the metals with a U, and of O₂, F₂ and Cl₂, each have a shift that is fitted to measured formation enthalpies.", "The states at the Fermi level are averaged over about 0.1 eV.", "A label such as Ni1 counts that element's sites, in the structure's order.", "The formation energy is relative to Ni's fitted energy, grey Sn, black P (measured enthalpies usually start from red P or else from white P, which lies higher) and O₂'s fitted energy.", "r²SCAN+U can choose the wrong magnetic order, or give one to a crystal that really has none."], "caution": "Some of these results are doubtful; see the notes after them.", "values": {"formation_energy_eV_per_atom": -1.959, "energy_above_hull_meV_per_atom": 98, "band_gap_eV": 0.0, "states_at_fermi_level_per_eV_per_atom": 0.08, "unenhanced_sommerfeld_coefficient_mJ_per_K2_per_mol_of_atoms": 0.19, "density_g_per_cm3": 4.21, "volume_Å3_per_atom": 11.09, "magnetic_order": "ferromagnetic", "kind_of_order_is_decided_in_this_method": false, "net_moment_μB_per_formula_unit": 4.0, "formation_energy_with_spin_orbit_eV_per_atom": -1.958, "band_gap_with_spin_orbit_eV": 0.0, "states_at_fermi_level_with_spin_orbit_per_eV_per_atom": 0.08, "dimensions_of_bonding": 3, "is_polar": true, "nearest_neighbours_Å": {"P–O": 1.5, "Ni–O": 1.9, "Sn–O": 2.0}, "neighbours": {"Ni1 and Ni3": "6 O at 1.90 to 2.14 Å [NiO₆ octahedron, uneven bonds, angles 68 to 113°]", "Ni2": "6 O at 1.94 to 2.19 Å [NiO₆ octahedron, uneven bonds, angles 66 to 110°]", "Sn": "6 O (2 at 2.00, 2 at 2.04 and 2 at 2.13 Å) [SnO₆ octahedron, angles 67 to 110°]", "P1, P2, P3 and P4": "4 O at 1.50 to 1.59 Å", "O1, O2, O3, O4, O6 and O8": "1 P at 1.50 to 1.53 Å and 1 Ni at 1.90 to 1.96 Å (P–O–Ni 131 to 136°)", "O5 and O7": "1 P at 1.52 to 1.54 Å and 1 Sn at 2.00 Å (P–O–Sn 132 to 138°)", "O9 and O11": "1 P at 1.58 to 1.59 Å, 1 Ni at 2.06 to 2.19 Å and 1 Sn at 2.04 to 2.13 Å", "O10 and O12": "1 P at 1.55 to 1.56 Å and 2 Ni at 2.01 to 2.14 Å"}, "shortest_distances_of_other_pairs_Å": {"Ni–Sn": 3.74, "Ni–Ni": 3.75}, "lowest_mixture_of_other_formulas": [{"formula": "Ni3(PO4)2", "space_group": "P2_1/c", "share_of_atoms": 0.542, "formation_energy_eV_per_atom": -1.996, "structure_is_from": "the Materials Project"}, {"formula": "SnP2O7", "space_group": "P-1", "share_of_atoms": 0.417, "formation_energy_eV_per_atom": -2.341, "structure_is_from": "the Materials Project"}, {"formula": "O2", "share_of_atoms": 0.042}], "energy_above_that_mixture_meV_per_atom": 98}, "structure": {"cell": {"a": 4.767, "b": 5.743, "c": 9.725, "beta": 90.31}, "sites": [["Ni", "1a", 0, 0, 0], ["Ni", "1a", 0.3618, 0, 0.5012], ["Ni", "1b", 0.5039, 0.5, 0.9535], ["Sn", "1b", 0.8695, 0.5, 0.4491], ["P", "1a", 0.5467, 0, 0.821], ["P", "1a", 0.8175, 0, 0.3088], ["P", "1b", 0.0533, 0.5, 0.128], ["P", "1b", 0.3084, 0.5, 0.6439], ["O", "1a", 0.1265, 0, 0.3377], ["O", "1a", 0.2291, 0, 0.8401], ["O", "1a", 0.5964, 0, 0.6673], ["O", "1a", 0.7536, 0, 0.1565], ["O", "1b", 0.1179, 0.5, 0.2836], ["O", "1b", 0.259, 0.5, 0.7964], ["O", "1b", 0.6211, 0.5, 0.6141], ["O", "1b", 0.7356, 0.5, 0.1135], ["O", "2c", 0.1549, 0.2939, 0.5673], ["O", "2c", 0.2024, 0.2906, 0.0587], ["O", "2c", 0.6629, 0.2084, 0.3838], ["O", "2c", 0.6989, 0.2084, 0.893]], "relaxed_in": "r²SCAN+U (U = 2.4 eV on Ni)", "before_relaxation": {"source": "a calculated one from the Alexandria database", "space_group": "Pm", "cell": {"a": 4.863, "b": 5.85, "c": 9.947, "beta": 90.22}, "sites": [["Ni", "1a", 0, 0, 0], ["Ni", "1a", 0.3704, 0, 0.501], ["Ni", "1b", 0.4998, 0.5, 0.953], ["Sn", "1b", 0.88, 0.5, 0.4472], ["P", "1a", 0.5513, 0, 0.8203], ["P", "1a", 0.828, 0, 0.3122], ["P", "1b", 0.0544, 0.5, 0.1281], ["P", "1b", 0.3185, 0.5, 0.6386], ["O", "1a", 0.1341, 0, 0.34], ["O", "1a", 0.2385, 0, 0.8407], ["O", "1a", 0.6, 0, 0.6682], ["O", "1a", 0.7641, 0, 0.1624], ["O", "1b", 0.1233, 0.5, 0.2816], ["O", "1b", 0.2676, 0.5, 0.7879], ["O", "1b", 0.6288, 0.5, 0.6096], ["O", "1b", 0.7423, 0.5, 0.1132], ["O", "2c", 0.1675, 0.2957, 0.5622], ["O", "2c", 0.2015, 0.2935, 0.059], ["O", "2c", 0.6748, 0.206, 0.3862], ["O", "2c", 0.6998, 0.2065, 0.8905]]}}, "notes_on_the_results": {"notes": ["Through their 6 O, Ni1 and Ni3 each share an edge with 1 P, and corners with 4 Ni (Ni–O–Ni 130 to 131°) and 4 P. Through its 6 O, Ni2 shares an edge with 1 P, and corners with 4 Sn and 4 P. Through its 6 O, Sn shares an edge with 1 P, and corners with 4 Ni and 4 P. Through its 4 O, each P shares edges with 0 to 1 Ni and 0 to 1 Sn, and corners with 2 to 4 Ni and 0 to 2 Sn.", "No other structure of this formula was found to lie lower.", "The magnetic order is undecided, since the lowest states are too close to rank with confidence.", "Occupations of the d shells' natural orbitals, out of 1 for each spin, with U = 2.4 eV on Ni: Ni1, majority 1.00 × 3, 0.96, 0.82 and minority 1.00 × 3, 0.20, 0.14; Ni2, majority 1.00 × 4, 0.96 and minority 1.00 × 3, 0.15, 0.10; Ni3, majority 1.00 × 2, 0.99, 0.96, 0.82 and minority 1.00 × 3, 0.20, 0.15.", "The electrons with a U may settle in several states, and this is the lowest that a search found in this cell.", "Its Fermi level lies about 0.5 eV below a gap of about 2.4 eV, with 2 holes between them for every 24 atoms.", "The crystal comes out as a metal with its U, which suits insulators: a U favours moments, and an order of charges or orbitals that would open a gap can be missed."]}, "run_times": {"relaxation_and_ground_state": ["The learned potential PET-OMat, first guess at the structure, which DFT may not use (24 atoms): 12 s on 4 vCPUs (AMD EPYC).", "r²SCAN+U single point, 4 runs (24 atoms, spin-polarised): from 18 s (24 k-points, light settings) to 38 s (36 k-points) on 4 vCPUs (AMD EPYC), summing to 1.9 min.", "r²SCAN+U single point, 35 runs: from 12 s (24 atoms, 96 k-points, light settings) to 7.7 min (48 atoms, 192 k-points, spin-polarised) on 16 vCPUs, summing to 44 min.", "r²SCAN+U search for the lowest filling of the orbitals, 2 runs (24 atoms, 12 k-points, spin-polarised, light settings): 31 to 81 s each on 4 vCPUs (AMD EPYC).", "r²SCAN+U relaxation, 8 runs (spin-polarised): from 55 s (24 atoms, 72 k-points, 8 steps) to 4.1 min (48 atoms, 40 k-points, 8 steps) on 16 vCPUs, summing to 16 min.", "r²SCAN+U single point with band energies, 2 runs (24 atoms, 384 k-points, spin-polarised): 74 s (bands at 29 k-points) and 2.3 min (bands at 258 k-points) on 16 vCPUs (AMD EPYC).", "r²SCAN+U single point with density of states (24 atoms, 72 k-points, 576-point k-mesh for the density of states, spin-polarised): 69 s on 16 vCPUs (AMD EPYC).", "r²SCAN+U+SOC single point with density of states (24 atoms, 72 k-points, 576-point k-mesh for the density of states): 14 min on 16 vCPUs (AMD EPYC).", "Together these used 21 vCPU-hours."]}}